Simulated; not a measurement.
{"formula": "Nb2BP", "space_group": "P6_3/mmc", "property": "optical response and colour of a metal", "method": {"name": "r²SCAN", "program": "dft", "known_error": "In our tests on 21 metals, its reflectance near 633 nm missed the measured one by 4 percentage points in the median, but by 19 to 28 in copper, TiN and AuAl₂, and in an earlier test by 38 in VN."}, "notes": ["The spectrum is that of independent particles, without local fields or spin–orbit coupling. The free electrons' damping isn't calculated, but taken as 0.1 eV. The transitions between bands are smeared by 0.1 eV, and their lifetimes, which would smooth peaks and dips, are left out.", "A reflectance is a flat surface's at normal incidence, and the colour is that of its mirror reflection in daylight. They and ε are means over polarisations. The film is free-standing and has that mean ε, and the sunlight is AM1.5G. The sphere is far smaller than the wavelength, and a value for a range is a mean over photon energy.", "The lowest plasmon is taken as the first energy at which ε₁ rises through zero with an ε₂ under 2, or under 5 if that zero is sharp. The strongest peak of energy loss can lie far higher. Over 8 eV ε₁ often grazes zero, so the plasmon can be many eV wide, and another zero could have counted. Its energy hasn't been tested against measurement."], "structure": {"cell": {"a": 3.346, "c": 11.69}, "sites": [["Nb", "4f", "1/3", "2/3", 0.6053], ["B", "2a", 0, 0, 0], ["P", "2c", "1/3", "2/3", 0.25]], "relaxed_in": "r²SCAN", "starting_structure": "a calculated one from the Open Quantum Materials Database"}, "values": {"unscreened_plasma_energy_of_free_electrons_eV": 3.36, "least_unscreened_plasma_energy_over_polarisations_eV": 2.96, "polarisation_of_plasmon_and_onset": "along c", "lowest_plasmon_eV": 21.33, "interband_onset_eV": null, "reflectance_percent": {"450 nm": 46, "550 nm": 46, "633 nm": 48, "650 nm": 49}, "permittivity_at_633_nm": {"ε1": 2.9, "ε2": 16}, "interband_ε2": {"0.5 eV": 35, "0.75 eV": 36, "1 eV": 32, "1.25 eV": 31, "1.5 eV": 28, "2 eV": 15, "3 eV": 16, "5 eV": 14}, "colour_CIELAB": {"L*": 74, "a*": 1, "b*": 0, "C*": 1}, "sunlight_absorbed_by_an_opaque_piece_percent": 48, "daylight_through_a_10_nm_film_percent": 29, "width_of_hyperbolic_range_eV": 0.0, "absorption_of_a_small_sphere_in_water_um2_per_um3": {"400 to 700 nm": 11, "700 to 1350 nm": 4.7}, "mean_interband_ε2_from_800_to_2500_nm": 33}, "ground_state": {"method": "r²SCAN", "program": "dft", "energy_above_hull_meV_per_atom": 41, "magnetic_order": "none"}, "notes_on_the_results": {"notes": ["The free electrons' plasma energy is 3.36 eV (3.0 across c and 4.0 along c). The plasmon is given for light polarised along c, where the crystal conducts best. That polarisation's ε₁ first rises through zero at 0.52 eV, but with an ε₂ of 55 that is too damped to count as a plasmon. The lowest zero that is sharp, or has little loss, is the plasmon at 21.33 eV.", "Up to 8 eV, the mean ε₂ of the transitions between bands has a local peak of 17 at 3.3 eV. For light polarised along c, the ε₂ of the transitions between bands is already over 1 at 0.3 eV, the lowest energy that is looked at, so no onset is given. A clear window, in which it stays under 1 just above the plasmon, is looked for only where the plasmon lies under 5 eV.", "At 633 nm, by axis, ε is 8.4 + 13i across c and −8.2 + 22i along c. Depending on the polarisation, it reflects 41% across c and 63% along c, a contrast of 23 points by the unrounded values.", "The absorption of a small sphere of it in water has no strong, clear peak between 0.5 and 5 eV, but rises to 34 μm² per μm³ by 5 eV. The sphere's plasmon needs ε₁ near −3.5 and a small ε₂.", "From 1.48 eV to 2.85 eV, ε₁ is negative for one polarisation and positive for another, and that is the widest of several such stretches. But to count as hyperbolic it has to be larger in size than ε₂ in both, and no such range is 0.05 eV wide. Within that stretch it comes nearest at 1.80 eV, where ε is 6.8 + 15i across c and −12 + 28i along c."]}, "run_times": {"this_property": ["r²SCAN single point with independent-particle optics (8 atoms, 676 k-points, 92 bands, k·p interpolation between the k-points): 46 s on 4 vCPUs (AMD EPYC)."]}}